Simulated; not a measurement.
{"formula": "Hf2Ni", "space_group": "C2/m", "property": "relaxed structure and formation energy", "method": {"name": "r²SCAN", "program": "dft", "known_error": "On alloys and other crystals with few anions or none in our tests, it missed measured formation enthalpies by 0.05 eV per atom and volumes by 1.5% on average. Its competing phases and elements may have used any of our builds. Put on one zero, their energies agreed within 0.13 meV per atom in nine of ten, but about one magnetic run in fifty ended in another state."}, "notes": ["A learned potential took the relaxation's first steps, and DFT finished it. No distortion of lower symmetry was looked for, except any that an order of spins or orbitals brings, so the crystal may be unstable against one.", "The values with spin–orbit coupling rest on a further run, with no atom moved. All the others leave it out.", "The hull is built from a list of measured and predicted phases of these elements, in the same method. Most of those were relaxed by a learned potential and then loosely by DFT, which in a few left the potential's cell as it was.", "In our tests the cohesive energies of 22 transition metals missed by 0.4 eV per atom on average, and a compound carries its elements' errors in proportion.", "The states at the Fermi level are averaged over about 0.1 eV.", "A label such as Hf1 counts that element's sites, in the structure's order.", "The formation energy is relative to hcp Hf and ferromagnetic fcc Ni."], "structure": {"cell": {"a": 10.654, "b": 3.207, "c": 7.705, "beta": 124.18}, "sites": [["Hf", "4i", 0.0814, 0, 0.3603], ["Hf", "4i", 0.3408, 0, 0.9326], ["Ni", "4i", 0.3658, 0, 0.3365]], "relaxed_in": "r²SCAN", "before_relaxation": {"source": "a calculated one from the Alexandria database", "space_group": "C2/m", "cell": {"a": 10.527, "b": 3.222, "c": 7.79, "beta": 123.64}, "sites": [["Hf", "4i", 0.0784, 0, 0.3537], ["Hf", "4i", 0.3401, 0, 0.9336], ["Ni", "4i", 0.3637, 0, 0.342]]}}, "values": {"formation_energy_eV_per_atom": -0.305, "energy_above_hull_meV_per_atom": 28, "cohesive_energy_eV_per_atom": 6.1, "band_gap_eV": 0.0, "states_at_fermi_level_per_eV_per_atom": 0.86, "unenhanced_sommerfeld_coefficient_mJ_per_K2_per_mol_of_atoms": 2.03, "density_g_per_cm3": 12.68, "volume_Å3_per_atom": 18.15, "magnetic_order": "none", "formation_energy_with_spin_orbit_eV_per_atom": -0.311, "band_gap_with_spin_orbit_eV": 0.0, "states_at_fermi_level_with_spin_orbit_per_eV_per_atom": 0.86, "dimensions_of_bonding": 3, "is_polar": false, "nearest_neighbours_Å": {"Ni–Ni": 2.54, "Hf–Ni": 2.57}, "neighbours": {"Hf1": "5 Ni (2 at 2.62, 2 at 2.72 and 1 at 3.14 Å) and 9 Hf at 3.21 to 3.44 Å", "Hf2": "3 Ni (2 at 2.57 and 1 at 2.97 Å, the nearest two 77° apart) and 9 Hf at 2.94 to 3.24 Å", "Ni": "1 Ni at 2.54 Å and 8 Hf at 2.57 to 3.14 Å"}, "lowest_mixture_of_other_formulas": [{"formula": "HfNi", "space_group": "Cmcm", "share_of_atoms": 0.667, "formation_energy_eV_per_atom": -0.5, "structure_is_from": "the Materials Project"}, {"formula": "Hf", "share_of_atoms": 0.333}], "energy_above_that_mixture_meV_per_atom": 28}, "measured": ["Measured on NiHf2 (C16, I4/mcm): band gap 0 eV (a metal, no gap).", "Measured on Hf2Ni (I4/mcm): volume 17.95 Å³/atom (diffraction)."], "notes_on_the_results": {"notes": ["Another structure of this formula, a measured one (COD 1524523) in space group I4/mcm, lies 15 meV per atom below the crystal. That structure has a formation energy of −0.320 eV per atom and 17.7 Å³ per atom, and is listed with 6 atoms in its primitive cell. On its own mesh of k-points, that structure's gap is zero in r²SCAN.", "No lower state came from starting with parallel or opposed spins."]}, "run_times": {"relaxation_and_ground_state": ["The learned potential PET-OMat, first guess at the structure, which DFT may not use (6 atoms): 14 s on 4 vCPUs (AMD EPYC).", "r²SCAN single point, 14 runs (6 atoms): from 16 s (108 k-points, spin-polarised) to 60 s (300 k-points, spin-polarised, light settings) on 4 vCPUs (Intel Xeon), summing to 7.5 min.", "r²SCAN single point, 4 runs (12 atoms, spin-polarised, light settings): from 34 s to 46 s (both of those: 192 k-points) on 16 vCPUs (Intel Xeon), summing to 2.6 min.", "r²SCAN relaxation (6 atoms, 400 k-points, 6 steps): 15 s on 16 vCPUs (Intel Xeon).", "r²SCAN single point with band energies (6 atoms, 400 k-points, bands at 546 k-points): 17 s on 16 vCPUs (Intel Xeon).", "r²SCAN single point with density of states (6 atoms, 192 k-points, 1,536-point k-mesh for the density of states): 9 s on 16 vCPUs (Intel Xeon).", "r²SCAN+SOC single point with density of states (6 atoms, 192 k-points, 1,536-point k-mesh for the density of states): 48 s on 16 vCPUs (Intel Xeon).", "Together these used 96 vCPU-minutes."]}}